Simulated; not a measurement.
{"formula": "NbPd6Al", "space_group": "P4/mmm", "property": "plasma frequency and Fermi velocity", "method": {"name": "r²SCAN", "program": "The DFT code and BoltzTraP2 26.3.1", "known_error": "In our tests on 28 metals, its plasma frequencies missed the measured ones by 13% in the median and were mostly too high, most of all in the magnets Fe and FeSn, at 1.7 and 2.6 times the measured."}, "notes": ["BoltzTraP2 interpolated the bands from 405 irreducible k-points. The sums over the Fermi surface are at 300 K, without spin–orbit coupling. The plasma frequency is Drude's, unscreened. All electrons are taken to have one mean free path λ, which isn't calculated. Correlations that make electrons heavier are left out."], "structure": {"cell": {"a": 3.908, "c": 7.795}, "sites": [["Nb", "1a", 0, 0, 0], ["Pd", "1c", 0.5, 0.5, 0], ["Pd", "1d", 0.5, 0.5, 0.5], ["Pd", "4i", 0, 0.5, 0.2495], ["Al", "1b", 0, 0, 0.5]], "relaxed_in": "r²SCAN", "starting_structure": "a calculated one from the Alexandria database"}, "values": {"plasma_frequency_eV": 2.47, "rms_fermi_velocity_1e5_m_per_s": 4.1, "resistivity_times_mean_free_path_1e-16_ohm_m2": 37.9, "lowest_plasma_frequency_eV": 2.38, "highest_plasma_frequency_eV": 2.51, "resistivity_times_mean_free_path_along_best_axis_1e-16_ohm_m2": 37.1, "resistivity_times_mean_free_path_along_worst_axis_1e-16_ohm_m2": 39.8}, "ground_state": {"method": "r²SCAN", "program": "dft", "energy_above_hull_meV_per_atom": 0, "magnetic_order": "none"}, "notes_on_the_results": {"notes": ["The plasma frequency is 2.51 eV in the ab plane and 2.38 along c, with a root mean square of 2.47. On their own k-mesh, these sums have 0.21 states per eV and atom at the Fermi level.", "The resistivity times λ is 37.1 × 10⁻¹⁶ Ω m² in the ab plane and 39.8 along c, with a harmonic mean of 37.9."]}, "run_times": {"this_property": ["r²SCAN single point with band energies, 2 runs (8 atoms, 384 k-points): 13 s (bands at 72 k-points) and 17 s (bands at 168 k-points) on 4 vCPUs (AMD EPYC).", "r²SCAN single point with band energies, 3 runs (8 atoms, 384 k-points): from 9 s (bands at 405 k-points) to 12 s (bands at 320 k-points) on 16 vCPUs (AMD EPYC), summing to 33 s.", "BoltzTraP2, band interpolation and Boltzmann transport, 3 runs (8 atoms, 4 bands): from 4 s (72 irreducible k-points) to 5 s (405 irreducible k-points) on 4 vCPUs, summing to 13 s.", "Together these used 12 vCPU-minutes."]}}